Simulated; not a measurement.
{"material": "amorphous SiO₂/largely crystalline HfO₂ with an oxide layer of 75% V and 25% Dy", "family": "dipole layers between amorphous silica and largely crystalline hafnia", "design": {"dopant": "V", "codopant": "Dy", "share": 25}, "added_cations_1e14_per_cm2": {"Dy": 1.81, "V": 5.44}, "method": "Learned potentials made this structure. NEP89 quenched the two films, and PET-MAD relaxed them, and then, with every mass set to 25 u, melted the middle of the stack at 5000 K, held it at 3200 K for 4.5 ps, cooled it to 1400 K in 9 ps and then to 100 K, and relaxed it. r²SCAN in our DFT code at 500 eV (PAW, Γ point, dipole correction) then relaxed it for up to 12 steps, towards 0.12 eV/Å. Atoms tagged 0 stayed where the potentials put them, and those tagged 2 moved as one body. The undoped stacks' and crystalline oxides' values were calculated beforehand in our DFT code, with the same PAW files. A threshold shift is the vacuum step of a blank, which is the same stack with a layer of HfO₂, less this stack's. The learned potential is poor for open 4f shells, so it melted Y in place of Dy, and only the DFT relaxation tells the two apart. There Dy is trivalent, with its 4f electrons held in the core, so their levels are left out of the gap.", "check_against_measurements": "This method missed its check: for six elements, differences between mean shifts were 0.32 V off, where 0.25 was allowed and predicting no change gives 0.44. That supports a large change's direction, and not its size. The other quantities are unchecked. Measured with Dy alone, in other stacks: about −0.25 V from a 1 nm cap, of which an unknown share reached the interface (Van Elshocht et al., Journal of Vacuum Science and Technology B 27, 209, 2009). No measured shift was compared for V.", "limits": "There is no silicon channel, gate metal or fixed charge, and the layer was put at the interface by hand. The potentials have no explicit long-range electrostatics. PET-MAD's energies favour large dipoles more than r²SCAN's do, so it probably exaggerates differences between layers. The slab's free faces can set its gap. The melt's height is fixed by an assumed volume for each oxide, which the added thickness mostly repeats.", "note": "This is one small glass. Its step scatters from glass to glass by 0.6 to 1.2 V, depending on the layer, so only the mean of many is a prediction. A state's shares are as our DFT code divides it among the atoms, and another division would give other shares.", "caution": "Some of these results are doubtful; see the notes after them.", "zero_of_the_shifts": "The blank only adds HfO₂ to HfO₂, which should shift nothing, yet its vacuum step lies 0.26 ± 0.05 V from that of the stack with no layer, for an unknown cause. So the zero of these shifts is unsure by about that much, and those from the blank were mostly more negative than the measured ones. This layer's mean shift is negative from the blank and positive from the stack with no layer, so the calculation doesn't show which way it moves a threshold.", "threshold_shift_of_all_cells_V": {"mean": -0.246, "standard_error": 0.07, "cells": 124, "mean_from_the_stack_with_no_layer": 0.017}, "r2SCAN": {"vacuum_step_hafnia_less_silica_eV": -0.864, "slab_gap_eV": 2.831, "highest_filled_state_shares": {"O": 0.95, "Si": 0.0, "Hf": 0.05, "V": 0.0, "Dy": 0.0}, "lowest_empty_state_shares": {"O": 0.26, "Si": 0.0, "Hf": 0.02, "V": 0.7, "Dy": 0.01}, "threshold_shift_V": -0.686, "largest_force_left_eV_per_angstrom": 0.131, "dopants": {"Dy": {"effective_coordination_number": 5.12, "oxygen_bond_angstrom": 2.234, "share_of_its_oxygens_on_Si": 0.25, "share_of_its_oxygens_on_Hf": 0.33}, "V": {"effective_coordination_number": 3.73, "oxygen_bond_angstrom": 1.714, "share_of_its_oxygens_on_Si": 0.13, "share_of_its_oxygens_on_Hf": 0.48}}, "Si_O_Si_bridges": 46, "oxygens_on_one_Si": 4, "O_O_bonds": 0}, "structure_from_the_learned_potentials": {"cell_angstrom": [10.5, 10.5, 30.0], "elements": "O O Si O O O O O O O Si O O O Si Si O O Si Si O O Si Si O O Si O Si Si O Si Si Si Si Si O Si Si O Si O Si O O O O O Si O O O O O O Si O O O O O O O Si O O Si O O O O O Hf O O Hf O O O O O Hf Hf Hf O Hf O O O O Hf O O O Hf O O Hf Hf O O O O O O O Hf O O O Hf Hf Hf O O O O O O O O Hf O O O Hf Hf Hf O Hf O Hf O O Hf O O O O Hf Hf Hf O O O O V V V O O O V O V O O O O O O O O O Dy O O Dy V O", "tags": "01011101001011010000100101111100011100000000010100001111011111011111100021121221221111222221221111221121121221112112212122112112122221121122122111111111111111111111111111", "positions_angstrom": [[8.918, 8.432, 8.417], [0.811, 9.153, 13.209], [9.775, 1.052, 7.183], [8.162, 10.306, 10.028], [5.119, 6.727, 12.397], [5.896, 0.245, 11.061], [4.837, 8.443, 8.015], [7.685, 7.926, 10.8], [6.283, 1.078, 8.631], [0.777, 1.049, 6.596], [5.03, 8.145, 13.156], [5.702, 6.305, 5.586], [10.198, 8.649, 10.645], [4.895, 6.453, 9.95], [7.134, 6.383, 6.459], [10.476, 9.591, 11.957], [3.78, 4.45, 5.331], [2.109, 9.531, 5.471], [1.842, 8.138, 6.312], [5.511, 2.351, 7.985], [6.633, 8.483, 13.293], [2.535, 3.349, 7.285], [4.111, 5.93, 5.982], [8.689, 3.448, 10.476], [6.579, 3.515, 7.762], [8.895, 9.47, 12.682], [0.393, 1.512, 10.02], [2.782, 6.034, 11.514], [7.915, 8.157, 12.387], [8.749, 8.817, 9.923], [4.159, 5.885, 7.606], [8.142, 3.76, 7.484], [2.794, 3.078, 8.854], [3.817, 2.993, 12.294], [1.786, 4.771, 11.303], [9.425, 5.373, 12.615], [8.94, 2.442, 6.884], [2.239, 0.499, 6.169], [9.228, 8.556, 6.826], [8.087, 7.658, 6.057], [5.133, 6.892, 8.449], [8.111, 5.044, 6.459], [3.501, 2.99, 6.02], [4.367, 2.756, 9.054], [4.866, 2.257, 6.511], [10.185, 2.836, 10.647], [2.849, 6.98, 5.663], [4.663, 4.195, 11.506], [3.508, 9.333, 8.344], [3.264, 0.193, 7.45], [6.653, 6.576, 8.001], [2.259, 8.384, 7.881], [4.281, 7.929, 14.549], [0.342, 5.335, 11.802], [2.27, 3.535, 12.268], [4.313, 10.491, 11.244], [0.204, 7.961, 6.369], [2.16, 4.311, 9.753], [7.558, 2.292, 10.609], [1.638, 2.606, 20.736], [4.238, 9.328, 12.368], [0.436, 0.494, 11.277], [8.663, 4.085, 8.995], [6.987, 0.874, 10.083], [3.611, 9.87, 9.888], [8.418, 4.547, 11.64], [4.375, 5.807, 11.33], [1.856, 1.835, 9.399], [9.476, 4.732, 14.111], [9.102, 10.183, 6.574], [2.8, 1.732, 5.238], [9.939, 0.973, 8.803], [10.362, 7.96, 24.335], [3.308, 7.415, 19.301], [6.626, 2.265, 19.048], [6.862, 2.713, 24.338], [1.733, 5.126, 21.189], [1.615, 4.006, 24.709], [3.362, 1.237, 22.948], [7.178, 7.311, 19.465], [10.36, 9.212, 22.752], [3.362, 2.711, 24.336], [5.078, 1.095, 19.542], [10.481, 9.104, 20.613], [8.639, 9.878, 20.991], [8.668, 5.88, 18.952], [8.612, 1.567, 24.762], [3.362, 6.488, 22.95], [6.863, 6.487, 22.949], [8.61, 9.256, 24.71], [8.612, 5.375, 23.237], [8.513, 2.542, 21.012], [10.363, 6.49, 22.946], [1.611, 1.565, 24.76], [1.779, 1.186, 19.271], [0.576, 4.23, 16.428], [5.145, 7.864, 20.844], [10.204, 3.479, 20.678], [3.362, 7.961, 24.337], [5.112, 1.565, 24.761], [5.655, 9.35, 16.278], [0.816, 9.518, 16.106], [10.361, 1.239, 22.949], [4.956, 3.597, 16.606], [9.609, 1.617, 16.413], [5.112, 6.815, 24.762], [5.197, 6.422, 19.384], [6.861, 9.211, 22.753], [10.361, 3.962, 22.755], [7.094, 3.605, 15.216], [6.843, 9.011, 20.556], [6.957, 3.133, 17.265], [6.863, 7.96, 24.336], [1.579, 10.442, 21.096], [8.543, 5.072, 20.907], [5.108, 4.006, 24.71], [8.608, 4.007, 24.712], [4.473, 2.94, 13.775], [6.862, 1.238, 22.95], [5.072, 2.536, 21.012], [8.614, 6.815, 24.762], [5.112, 0.125, 23.237], [9.928, 7.36, 19.743], [3.155, 4.989, 19.016], [3.362, 3.961, 22.752], [3.374, 3.747, 20.656], [6.88, 3.599, 20.649], [1.611, 0.126, 23.234], [5.084, 5.113, 21.004], [5.112, 5.376, 23.237], [5.111, 9.255, 24.71], [8.61, 0.126, 23.237], [6.862, 3.96, 22.754], [3.187, 8.588, 16.917], [3.362, 8.927, 20.657], [1.61, 9.256, 24.708], [8.801, 3.711, 17.802], [6.719, 4.833, 18.863], [3.362, 9.21, 22.752], [10.362, 2.711, 24.338], [1.49, 6.383, 19.631], [1.611, 5.376, 23.237], [1.611, 6.815, 24.762], [5.236, 6.782, 17.332], [1.003, 7.244, 17.677], [1.593, 7.878, 21.014], [4.08, 7.25, 16.168], [10.254, 2.634, 17.423], [5.465, 3.937, 14.917], [0.852, 9.766, 18.782], [3.427, 10.356, 19.195], [6.787, 1.24, 16.665], [6.909, 10.034, 16.983], [8.943, 6.089, 16.808], [1.525, 8.797, 17.399], [1.558, 2.127, 17.408], [8.821, 6.895, 12.933], [5.322, 5.51, 14.71], [0.357, 6.728, 15.074], [3.542, 2.389, 18.981], [10.285, 1.946, 19.123], [8.322, 9.346, 16.327], [5.194, 10.342, 21.123], [3.031, 5.971, 16.141], [2.832, 3.922, 17.176], [0.056, 4.88, 19.197], [3.762, 1.469, 11.691], [9.856, 8.713, 14.79], [10.047, 5.431, 15.667], [6.46, 10.038, 18.844]]}, "structure_after_r2SCAN": {"cell_angstrom": [10.5, 10.5, 30.0], "elements": "O O Si O O O O O O O Si O O O Si Si O O Si Si O O Si Si O O Si O Si Si O Si Si Si Si Si O Si Si O Si O Si O O O O O Si O O O O O O Si O O O O O O O Si O O Si O O O O O Hf O O Hf O O O O O Hf Hf Hf O Hf O O O O Hf O O O Hf O O Hf Hf O O O O O O O Hf O O O Hf Hf Hf O O O O O O O O Hf O O O Hf Hf Hf O Hf O Hf O O Hf O O O O Hf Hf Hf O O O O V V V O O O V O V O O O O O O O O O Dy O O Dy V O", "tags": "01011101001011010000100101111100011100000000010100001111011111011111100021121221221111222221221111221121121221112112212122112112122221121122122111111111111111111111111111", "positions_angstrom": [[8.918, 8.432, 8.417], [1.248, 8.982, 12.916], [9.775, 1.052, 7.183], [8.184, 10.247, 10.069], [5.414, 6.576, 12.335], [5.932, 0.22, 11.038], [4.837, 8.443, 8.015], [7.984, 7.799, 10.876], [6.283, 1.078, 8.631], [0.777, 1.049, 6.596], [5.294, 8.003, 13.094], [5.702, 6.305, 5.586], [10.385, 8.708, 10.493], [4.912, 6.417, 9.938], [7.134, 6.383, 6.459], [10.727, 9.527, 11.861], [3.78, 4.45, 5.331], [2.109, 9.531, 5.471], [1.842, 8.138, 6.312], [5.511, 2.351, 7.985], [6.874, 8.411, 13.236], [2.535, 3.349, 7.285], [4.111, 5.93, 5.982], [8.723, 3.423, 10.465], [6.579, 3.515, 7.762], [9.262, 9.282, 12.733], [0.419, 1.502, 10.01], [2.954, 5.953, 11.616], [8.214, 8.03, 12.463], [8.865, 8.798, 9.934], [4.159, 5.885, 7.606], [8.142, 3.76, 7.484], [2.794, 3.078, 8.854], [3.94, 2.919, 12.325], [1.932, 4.724, 11.347], [9.594, 5.201, 12.645], [8.94, 2.442, 6.884], [2.239, 0.499, 6.169], [9.228, 8.556, 6.826], [8.087, 7.658, 6.057], [5.133, 6.892, 8.449], [8.111, 5.044, 6.459], [3.501, 2.99, 6.02], [4.367, 2.756, 9.054], [4.866, 2.257, 6.511], [10.221, 2.829, 10.623], [2.849, 6.98, 5.663], [4.785, 4.084, 11.471], [3.508, 9.333, 8.344], [3.264, 0.193, 7.45], [6.653, 6.576, 8.001], [2.259, 8.384, 7.881], [4.626, 7.644, 14.493], [0.477, 5.27, 11.793], [2.397, 3.462, 12.283], [4.379, 10.394, 11.277], [0.204, 7.961, 6.369], [2.223, 4.311, 9.776], [7.604, 2.257, 10.592], [2.395, 1.979, 20.465], [4.43, 9.165, 12.34], [0.514, 0.514, 11.284], [8.663, 4.085, 8.995], [7.023, 0.841, 10.066], [3.626, 9.843, 9.907], [8.507, 4.5, 11.662], [4.53, 5.711, 11.332], [1.874, 1.828, 9.382], [9.76, 4.407, 14.052], [9.102, 10.183, 6.574], [2.8, 1.732, 5.238], [9.939, 0.973, 8.803], [11.152, 7.338, 24.11], [4.136, 6.71, 19.207], [7.312, 1.774, 18.707], [7.652, 2.09, 24.112], [2.454, 4.482, 20.965], [2.405, 3.383, 24.484], [4.152, 0.615, 22.723], [7.997, 6.82, 19.304], [11.15, 8.589, 22.526], [4.152, 2.088, 24.11], [5.838, 0.534, 19.308], [11.287, 8.547, 20.408], [9.443, 9.33, 20.793], [9.458, 5.407, 18.839], [9.402, 0.944, 24.536], [4.152, 5.866, 22.724], [7.653, 5.865, 22.724], [9.4, 8.633, 24.484], [9.402, 4.752, 23.012], [9.286, 1.947, 20.656], [11.153, 5.867, 22.72], [2.401, 0.942, 24.534], [2.554, 0.59, 18.979], [1.314, 3.6, 16.057], [5.974, 7.324, 20.652], [10.996, 2.887, 20.426], [4.152, 7.339, 24.111], [5.902, 0.942, 24.536], [6.439, 8.674, 16.106], [1.751, 8.786, 15.8], [11.152, 0.616, 22.724], [5.669, 3.292, 16.446], [10.584, 0.686, 16.066], [5.903, 6.192, 24.536], [6.078, 5.885, 19.211], [7.651, 8.588, 22.528], [11.151, 3.34, 22.53], [7.489, 3.071, 14.748], [7.635, 8.514, 20.359], [7.63, 2.543, 16.9], [7.653, 7.338, 24.111], [2.366, 9.852, 20.859], [9.33, 4.491, 20.758], [5.898, 3.383, 24.485], [9.399, 3.385, 24.486], [4.626, 2.998, 13.808], [7.652, 0.616, 22.724], [5.856, 1.949, 20.77], [9.404, 6.192, 24.536], [5.902, -0.498, 23.011], [10.732, 6.805, 19.569], [3.713, 4.313, 18.765], [4.152, 3.339, 22.526], [4.12, 3.142, 20.405], [7.66, 3.021, 20.394], [2.401, -0.497, 23.009], [5.844, 4.51, 20.736], [5.902, 4.753, 23.012], [5.901, 8.633, 24.484], [9.401, -0.496, 23.011], [7.652, 3.338, 22.528], [4.019, 7.952, 16.939], [4.154, 8.314, 20.445], [2.4, 8.633, 24.482], [9.544, 2.908, 17.035], [7.627, 4.297, 18.662], [4.152, 8.587, 22.527], [11.152, 2.089, 24.112], [2.263, 5.771, 19.424], [2.401, 4.753, 23.012], [2.401, 6.192, 24.536], [6.013, 6.223, 17.205], [1.817, 6.584, 17.487], [2.378, 7.294, 20.789], [4.883, 6.667, 15.98], [11.032, 1.872, 17.012], [5.986, 3.764, 14.766], [1.628, 9.165, 18.525], [4.213, 9.763, 18.994], [7.486, 0.667, 16.312], [7.658, 9.471, 16.755], [9.717, 5.539, 16.759], [2.339, 8.148, 17.198], [2.373, 1.474, 17.098], [9.084, 6.739, 13.053], [6.141, 5.399, 14.72], [0.961, 6.169, 14.864], [4.308, 1.796, 18.731], [11.05, 1.37, 18.764], [9.083, 8.763, 16.167], [5.998, 9.786, 20.894], [3.79, 5.434, 15.948], [3.484, 3.345, 16.891], [0.728, 4.259, 18.941], [3.843, 1.361, 11.812], [10.595, 8.237, 14.6], [10.694, 4.869, 15.527], [7.268, 9.528, 18.603]]}, "notes_on_the_results": {"known_limit": "Where our DFT code holds a lanthanide's 4f shell in the core, it uses pslibrary's PAW files with an added f projector. That projector was set by agreement with VASP, so a repeat in VASP isn't wholly independent. "}, "run_times": ["melt and quench of 2 cells with the learned potential PET-MAD, 64 runs (170 atoms): 2,067 to 5,485 s each on 4 vCPUs (AMD EPYC, Intel Xeon).", "r²SCAN relaxation in our DFT code, 127 runs (170 atoms): 118 to 1,572 s each on 16 vCPUs (AMD EPYC, Intel Xeon).", "HSE06 single point in our DFT code, 4 runs (170 atoms): 917 to 1,765 s each on 16 vCPUs (AMD EPYC, Intel Xeon)."]}